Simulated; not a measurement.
{"formula": "Zn2Si2SbAs3", "space_group": "C2", "property": "point defect", "of": {"defect": "Li on Zn's site"}, "method": {"name": "HSE06 supercell at one k-point, with the atoms held where r²SCAN left them after a search in PBEsol, and corrected for its size", "program": "VASP 6.6.1, with our DFT code for the band gap and the permittivities, and pydefect 0.10.1 for the correction"}, "notes": ["Charges from +1 to −1 were calculated, in a supercell of 48 atoms whose images lie 10.6 Å apart. There, at one mean-value k-point, away from Γ, VASP relaxed eight defect structures with PBEsol, and then, with r²SCAN, the best at each charge that the defect held. A relaxation stops, often at its first step in the second functional, once it is predicted to gain under 4 meV more in the first or 8 meV in the second, and that gain is counted. One that runs out of steps may have up to 50 meV left. The size correction (after Kumagai and Oba) uses a static permittivity of 13.1 to 13.9 by axis.", "Only the nearest neighbours are listed, so longer bonds may be left out.", "A shallow level's depth isn't the hybrid's own, since the model takes its mass and permittivity from the study in r²SCAN."], "caution": "Some of these results are doubtful; see the notes after them.", "values": {"host_band_gap_eV": 1.38, "stable_charges": [0, -1], "transition_levels": [{"charges": "0/-1", "above_valence_band_eV": 0.02, "below_conduction_band_eV": 1.36, "kind": "shallow acceptor"}]}, "structure": {"cell": {"a": 12.498, "b": 5.71, "c": 5.738, "beta": 116.67}, "sites": [["Zn", "4c", 0.1306, 0, 0.8673], ["Si", "4c", 0.1291, 0.5255, 0.3906], ["Sb", "2a", 0, 0.2702, 0], ["As", "2b", 0, 0.755, 0.5], ["As", "4c", 0.2499, 0.2658, 0.7359]], "relaxed_in": "r²SCAN", "starting_structure": "a calculated one, made by putting other elements into a structure from the Materials Project or the Crystallography Open Database and relaxing it with the learned potential PET-OMat"}, "ground_state": {"method": "r²SCAN", "program": "our DFT code", "energy_above_hull_meV_per_atom": 32, "magnetic_order": "none"}, "notes_on_the_results": {"notes": ["VASP then ran HSE06 on two of the defect's structures and on the perfect cell, with the atoms held. Those are the states that were stable in r²SCAN or might become so, and the hybrid hasn't tested any other charge. The valence-band top is the perfect cell's highest level, moved by r²SCAN's step from its k-point to the true top, and the gap of 1.4 eV is HSE06's by our DFT code. These values leave out spin–orbit coupling, which narrows the ground state's gap by 0.09 eV.", "As the Fermi level rises through the gap, the defect's charge goes from 0 to −1. (0/−1) is shallow: no deeper state of its hole was found, and a hydrogen-like model with a calculated band mass of 0.3 free-electron masses binds it by roughly 0.022 eV. No positive state was found to be stable in the gap.", "Counting from the valence-band top, the study from r²SCAN's energies, in the same gap, has (0/−1) shallow, about 0.022 eV from the valence-band top by a hydrogen-like model.", "At a charge of −1, it has 3 As at 2.44 to 2.47 Å and 1 Sb at 2.61 Å, where Zn had 3 As at 2.44 to 2.48 Å and 1 Sb at 2.60 Å.", "In HSE06 some of the charge is in a band at a charge of 0, so that state is left out.", "These further numbers aren't settled. A state at a charge of 0 isn't counted, since some of the charge is in a band. If it is counted, then by HSE06's own states, at 0 and −1, (0/−1) lies 0.07 eV above the valence-band top. The energy of so spread a hole depends on the cell. At its one k-point, the perfect crystal's highest filled level lies 0.24 eV below the valence-band top, and the hole gains up to 0.12 eV by exchange with itself.", "The remaining notes are on the crystal's structure and ground state.", "Without spin–orbit coupling, a narrow gap in r²SCAN of a compound of Sb, Te, Hg or Tl can be too wide as well as too narrow."], "on_the_method": {"known_error": "Only two deep acceptors' levels were checked, which were 0.06 and 0.13 eV deeper than measured."}}, "run_times": {"this_property": ["Our DFT code, r²SCAN single point (8 atoms, 48 k-points): 6 s on 4 vCPUs (AMD EPYC 9R45).", "Our DFT code, HSE06 single point with band energies (8 atoms, 75 k-points, bands at 2 k-points): 1.7 min on 16 vCPUs (AMD EPYC).", "Our DFT code, r²SCAN single point with band energies (8 atoms, 5×5×5 k-mesh, bands at 4 k-points): 13 s on 4 vCPUs (Intel Xeon 6975P-C).", "Our DFT code, r²SCAN DFPT Γ-point phonons, permittivity and Born charges with their ground state (8 atoms, 128 k-points, 432-point k-mesh for the density and further k-points of its own for the field's response): 4.8 min on 16 vCPUs (AMD EPYC).", "pydefect, finite-size charge corrections, 8 runs: 3 s each on 4 vCPUs, summing to 24 s.", "Its runs, timed or not, include those on the perfect crystal, and the semilocal search for the defect's structures."]}}